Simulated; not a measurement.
{"formula": "Rb", "space_group": "Im-3m", "property": "surface energy and work function", "of": {"face": "(2 1 1)", "termination": "Rb, with Rb at 2.35 Å beneath it as cut"}, "method": {"name": "r²SCAN on a slab", "program": "dft", "known_error": "In our r²SCAN tests, work functions were 0.2 eV too low on average and up to 0.7 (37 faces of 16 crystals), and five elements' mean surface energies within 21% of measurement; compounds' are untested."}, "notes": ["The surface stress is rough: in our test on one face of a metal, it went from 0.8 to 1.9 N/m with the mesh and the thickness.", "The cut breaks 9.9 Rb–Rb (4.97 Å) bonds per nm², for the two new faces together.", "The slab is bare and stoichiometric. A learned potential (PET-OMat) chose its cut and starting positions, from which r²SCAN relaxed it. A reconstruction may have been missed, and no other thickness was tried."], "caution": "Some of these results are doubtful; see the notes after them.", "values": {"surface_energy_J_per_m2": 0.11, "work_function_eV": 2.14, "tensile_surface_stress_averaged_over_directions_N_per_m": 0.0, "outer_atoms_move_out_from_slab_middle_A": {"Rb": -0.15}}, "measured": ["The measured work function is 2.16 eV, at 300 K, by Fowler's photoelectric method, on a polycrystal (Alchagirov et al., 2006).", "A measured value depends on the face, and on how clean and flat the surface was.", "Measured on Rb (Im-3m): work function 2.1 eV (photoelectric, photocathode table).", "Measured on Rb (Im-3m): work function 2.13 eV (mean of literature values).", "Measured on Rb (bcc, Im-3m): work function 2.16 eV (polycrystal, photoelectric)."], "structure": {"cell": {"a": 5.744}, "sites": [["Rb", "2a", 0, 0, 0]], "relaxed_in": "r²SCAN", "starting_structure": "a measured one from the Crystallography Open Database", "slab": {"atoms": 7, "thickness_A": 16.4, "surface_cell": {"a": 4.97, "b": 8.12, "gamma": 90.0}}}, "ground_state": {"method": "r²SCAN", "program": "dft", "energy_above_hull_meV_per_atom": 0, "magnetic_order": "none"}, "notes_on_the_results": {"notes": ["The surface energy is so low that long-range dispersion forces, which r²SCAN lacks, may add much to it.", "The atoms of so soft a crystal can stay where the learned potential left them, with forces under the limit, so the outer atoms' moves are unsure.", "Another cut of this face, which the learned potential puts about as low or lower, wasn't calculated to the end or failed a check.", "The remaining notes are on the crystal's structure and ground state.", "Its volume ends 7% larger than in the measured structure from which it began, which is beyond the usual error."]}, "run_times": {"this_property": ["The learned potential PET-OMat, first guess at the structure, which DFT may not use (1 atom): 12 s on 4 vCPUs (AMD EPYC).", "The learned potential PET-OMat, screening and relaxations of candidate slabs, 3 runs (at most 112 atoms): from 14 s (1 face) to 27 s (7 faces) on 16 vCPUs (AMD EPYC), summing to 58 s.", "r²SCAN relaxation in a fixed cell, 2 runs (cell with vacuum, 2 steps): 11 s (5 atoms, 49 k-points) and 13 s (4 atoms, 64 k-points) on 4 vCPUs (AMD EPYC).", "r²SCAN relaxation in a fixed cell, 3 runs (cell with vacuum): from 8 s (7 atoms, 40 k-points, 2 steps) to 27 s (10 atoms, 28 k-points, 7 steps) on 16 vCPUs (AMD EPYC), summing to 57 s.", "r²SCAN single point, 7 runs: from 14 s (1 atom, 1,936 k-points) to 34 s (2 atoms, 1,232 k-points) on 4 vCPUs (AMD EPYC), summing to 2.4 min.", "r²SCAN single point, 3 runs (cell with vacuum): from 10 s (7 atoms, 77 k-points) to 34 s (14 atoms, 44 k-points) on 16 vCPUs (AMD EPYC), summing to 59 s.", "Together these used 58 vCPU-minutes.", "These runs were for 5 cuts of its faces together."]}}